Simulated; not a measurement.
{"formula": "CaNb2O6", "space_group": "Pbcn", "property": "relaxed structure and ground state", "method": {"name": "vdW-DF3-opt2", "program": "VASP 6.6.1", "in_general": "The crystal is relaxed with density functional theory in VASP, a plane-wave PAW code, using vdW-DF3-opt2, a nonlocal van der Waals functional, with spin. DFT starts from a learned potential's guess (PET-MAD or PET-OMat) where that lies near the starting structure, and from the starting structure too where the guess goes far. A few collinear magnetic orders are tried wherever a moment survives, and the relaxation keeps the starting symmetry unless such an order lowers it. All this is at 0 K, for perfectly ordered crystals, without zero-point energy, spin–orbit coupling or a Hubbard U. VASP gives the energies, forces and stresses, and our own optimiser moves the atoms and the cell, with the stress corrected for the finite cutoff."}, "structure": {"cell": {"a": 14.99, "b": 5.77, "c": 5.219}, "sites": [["Ca", "4c", 0, 0.2219, 0.25], ["Nb", "8d", 0.165, 0.3144, 0.6995], ["O", "8d", 0.0882, 0.0962, 0.5936], ["O", "8d", 0.0989, 0.4298, 0.9914], ["O", "8d", 0.2426, 0.3611, 0.3747]], "relaxed_in": "vdW-DF3-opt2", "starting_structure": "a measured one from the Crystallography Open Database", "before_relaxation": {"space_group": "Pbcn", "cell": {"a": 14.926, "b": 5.752, "c": 5.204}, "sites": [["Ca", "4c", 0, 0.2244, 0.25], ["Nb", "8d", 0.1653, 0.3166, 0.7013], ["O", "8d", 0.0893, 0.0997, 0.596], ["O", "8d", 0.1003, 0.428, 0.9944], ["O", "8d", 0.2424, 0.3649, 0.3734]]}}, "values": {"volume_Å3_per_atom": 12.54, "density_g_per_cm3": 4.74, "formation_energy_eV_per_atom": -3.081, "band_gap_eV": 3.72, "least_direct_gap_eV": 3.79, "magnetic_order": "none"}, "measured": ["Measured at an unlisted temperature: a = 14.926 Å, b = 5.752 Å and c = 5.204 Å (Cummings and Simonsen, American Mineralogist 55, 90, 1970; COD 9000191). The relaxed volume is 1.0% larger. In the measured cell, the relaxed fractional coordinates put every atom within 0.03 Å of its measured place."], "notes_on_the_results": {"notes": ["Relaxed CaNb₂O₆: space group Pbcn, 36 atoms in the primitive cell, 12.54 Å³ per atom, 4.74 g/cm³", "Neighbours: Ca has 8 O (4 at 2.34, 2 at 2.41 and 2 at 2.80 Å). Nb has 6 O (5 at 1.79 to 2.08 and 1 at 2.39 Å) [NbO₆ octahedron, uneven bonds, angles 71 to 104°]. O1 has 1 Nb at 1.79 Å and 2 Ca at 2.34 and 2.41 Å. O2 has 2 Nb at 1.94 and 2.08 Å (114° apart) and 2 Ca at 2.34 and 2.80 Å. O3 has 3 Nb (1 at 1.94, 1 at 2.07 and 1 at 2.39 Å, the nearest two 136° apart). The shortest Nb–Nb distance is 3.38 Å, Ca–Nb 3.45 Å and Ca–Ca 3.66 Å.", "Formation energy: −3.081 eV per atom, from fcc Ca (space group Fm-3m), bcc Nb (space group Im-3m) and O₂ molecules.", "Magnetism: no moments survive from a start with parallel spins.", "Band gap (vdW-DF3-opt2): 3.72 eV, indirect, from a point near k = (0, 0, 0.31) to Γ. The least direct gap is 3.79 eV, at Γ. Here k is in the reciprocal axes of the conventional cell."]}, "run_times": {"this_calculation": ["VASP, vdW-DF3-opt2 single point, 2 runs (36 atoms): 3.8 min (12 k-points, spin-polarised, light settings) and 7.7 min (50 k-points) on 32 vCPUs.", "The learned potential PET-OMat, finite-difference Hessian to precondition DFT's relaxation (36 atoms): 12 s on 4 vCPUs (AMD EPYC).", "VASP, vdW-DF3-opt2 relaxation (36 atoms, 12 k-points, 4 steps): 9.1 min on 32 vCPUs (AMD EPYC).", "VASP, vdW-DF3-opt2 single point with band energies (36 atoms, 24 k-points, bands at 59 k-points): 18 min on 32 vCPUs (AMD EPYC).", "Together these used 21 vCPU-hours."]}}